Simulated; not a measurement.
{"formula": "Sr3Mg2Au3Sn", "space_group": "Amm2", "property": "Mössbauer parameters", "of": {"nucleus": "119Sn"}, "method": {"name": "r²SCAN", "program": "dft", "known_error": "In our tests its isomer shifts missed 27 measured ones by 0.12 mm/s on average, and its splittings were typically a quarter off, and too large for tin(II)."}, "notes": ["The parameters are for atoms at rest. Velocities are for the γ ray of 23.87 keV. The splitting has the sign of eQVzz, for the excited level's tabulated quadrupole moment Q of −132 mb (Stone, IAEA, INDC(NDS)-0833, 2021).", "The isomer shift is against CaSnO₃ or SnO₂, from the density at the nucleus by a straight line that is fitted to the measured shifts of 27 sites. How well it ranks similar crystals hasn't been tested.", "Spin–orbit coupling is left out, which can move the gradients at and beside Au and Sn. In our tests it moved some heavy elements' by next to nothing, and Bi's in Bi₂Se₃ by over half.", "Where the asymmetry is near 1, the signs and Vzz's axis say little."], "values": {"sites": {"Sn": {"isomer_shift_mm_per_s": 2.07, "quadrupole_splitting_mm_per_s": 0.74, "Vzz_1e21_V_per_m2": -7.99, "asymmetry": 0.85, "Vzz_axis": "along b"}}}, "structure": {"cell": {"a": 4.386, "b": 13.622, "c": 7.953}, "sites": [["Sr", "2a", 0, 0, 0], ["Sr", "4d", 0, 0.1993, 0.3587], ["Mg", "4e", 0.5, 0.1181, 0.6881], ["Au", "2a", 0, 0, 0.5945], ["Au", "4e", 0.5, 0.1762, 0.0579], ["Sn", "2b", 0.5, 0, 0.3448]], "relaxed_in": "r²SCAN", "starting_structure": "a calculated one, made by putting other elements into a structure from the Materials Project or the Crystallography Open Database and relaxing it with the learned potential PET-OMat"}, "ground_state": {"method": "r²SCAN", "program": "dft", "energy_above_hull_meV_per_atom": 49, "magnetic_order": "none"}, "notes_on_the_results": {"notes": ["By Löwdin's projections, Sn's valence shell holds 1.48 s and 3.32 p electrons, of which the p orbital along the axis of Vzz holds 1.16 electrons, and the two across it 1.08 each on average. These counts move charge from anions to cations, so they compare only between sites with like neighbours, and to about 0.03 electron. In our tests an imbalance of under 0.2 electron followed the gradient poorly. In a few test crystals an s electron was worth about +3.6 mm/s of shift, and a p electron −0.4."]}, "run_times": {"this_property": ["r²SCAN single point with electric field gradients, 2 runs (9 atoms): 20 s (792 k-points) and 36 s (1,728 k-points) on 16 vCPUs (AMD EPYC).", "r²SCAN single point (9 atoms, 384 k-points): 58 s on 4 vCPUs (AMD EPYC).", "Together these used 19 vCPU-minutes."]}}